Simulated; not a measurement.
{"formula": "Ac2CuSbS5", "space_group": "Cmc2_1", "property": "Bader charges", "method": {"name": "r²SCAN, with Bader's analysis of the density", "program": "our DFT code", "known_error": "In our tests on over 100 crystals, our DFT code's and VASP's mean charges of an element differed by 0.01 e in the median, and by about 0.3 e at most, in perchlorates, where our DFT code's match a calculation with all the electrons."}, "notes": ["Sites are numbered by element in the order of the structure's list, and are given only where an element's atoms differ by 0.05 e or more.", "A Bader charge is not an oxidation state: in a salt it's usually smaller, and in an alloy it also counts how the atoms share the space.", "Our own script averages the atoms' charges, and gives any maximum of the density on a bond between two like atoms of a non-metal or metalloid to those atoms.", "The values leave out spin–orbit coupling.", "The remaining notes are on the crystal's structure and ground state.", "r²SCAN puts Cu's and Ag's filled d levels too high, so such a compound's gap is typically 0.6 to 1.1 eV too narrow, and can close."], "values": {"mean_charges_e": {"Cu": 0.48, "Ac": 2.07, "Sb": 1.25, "S": -1.17}, "charges_of_unlike_sites_e": {"S1": -1.29, "S2": -1.29, "S3": -1.14, "S4": -1.13, "S5": -1.02}, "mean_basin_volumes_Å3": {"Cu": 13.6, "Ac": 23.7, "Sb": 20.7, "S": 26.4}}, "structure": {"cell": {"a": 4.078, "b": 17.301, "c": 12.115}, "sites": [["Cu", "4a", 0, 0.0001, 0], ["Ac", "4a", 0, 0.3774, 0.1679], ["Ac", "4a", 0, 0.3862, 0.7881], ["Sb", "4a", 0, 0.3135, 0.4712], ["S", "4a", 0, 0.0019, 0.1927], ["S", "4a", 0, 0.137, 0.4741], ["S", "4a", 0, 0.1975, 0.1331], ["S", "4a", 0, 0.2065, 0.8199], ["S", "4a", 0, 0.4558, 0.4307]], "relaxed_in": "r²SCAN", "starting_structure": "a calculated one from the Alexandria database"}, "ground_state": {"method": "r²SCAN", "program": "our DFT code", "energy_above_hull_meV_per_atom": 22, "magnetic_order": "none"}, "run_times": {"this_property": ["Our DFT code, r²SCAN single point with Bader charges (18 atoms, 120 k-points): 80 s on 4 vCPUs (Intel Xeon)."]}}